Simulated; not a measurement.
{"formula": "Zr5Pt", "space_group": "Cm", "property": "orbital make-up of the electronic states", "method": {"name": "r²SCAN, with Löwdin's projections of the states", "program": "our DFT code", "known_error": "In our tests on 61 crystals, our DFT code and VASP agreed within 0.05 eV on a centre and 1 point on a share nine times in ten, but another choice of orbitals often changes a share by 10 to 60% of itself, and typically moves a centre by 0.1 eV, or by 0.3 for an early metal's d and 0.7 for a metal's p."}, "notes": ["Our DFT code projects the states on free atoms' orbitals, made orthogonal by Löwdin's method, and our own script averages over energy, so counts and shares are approximate.", "A shell's centre is the mean energy of the middle 80% of its filled states, over all its element's atoms, and its marks are the means around their 10% and 90% points. Its count includes its share of the bonds, so a formally empty shell has one too.", "Energies are from the Fermi level, and states are counted down to −12 eV, or −17 for Zr 4d. A shell may have gaps between its marks, so its centre is a mean and needn't be a level. Weight in a distant band can pull a mark far out, and the centre too.", "Densities of states are of both spins, and are converged to about 5%, except beside narrow peaks and in dips. Those at the Fermi level are averaged over about 0.1 eV, so beside a steep edge they take in its tail.", "The rest of the states lies in shells that aren't named, such as most elements' outer s, or in no orbital, as between the atoms. Most metals' empty p shells aren't projected on, so their neighbours' counts and shares take in part of that weight.", "These states are calculated without spin–orbit coupling, which would split Pt 5d."], "caution": "The crystal's structure or ground state is in some doubt; see the notes after the results.", "structure": {"cell": {"a": 10.96, "b": 3.279, "c": 7.746, "beta": 108.15}, "sites": [["Zr", "2a", 0, 0, 0], ["Zr", "2a", 0.0321, 0, 0.4148], ["Zr", "2a", 0.2984, 0, 0.138], ["Zr", "2a", 0.3701, 0, 0.6437], ["Zr", "2a", 0.6695, 0, 0.7759], ["Pt", "2a", 0.7231, 0, 0.3726]], "relaxed_in": "r²SCAN", "starting_structure": "a calculated one from the Alexandria database"}, "values": {"filled_shells": {"Zr 4d": {"electrons_per_atom": 3.1, "centre_eV": -1.49, "lower_mark_eV": -3.9, "upper_mark_eV": -0.3}, "Pt 5d": {"electrons_per_atom": 8.8, "centre_eV": -4.15, "lower_mark_eV": -4.8, "upper_mark_eV": -2.5}}, "states_at_the_fermi_level_per_eV_per_atom": 1.19, "mean_states_per_eV_per_atom_in_ranges_from_the_fermi_level": {"−1.5 to 0 eV": 1.14, "−0.3 to 0 eV": 1.06, "0 to 0.3 eV": 0.98, "0 to 1.5 eV": 1.06}, "shares_at_the_fermi_level_percent": {"Zr 4d": 81, "Pt 5d": 4, "the rest": 15}, "states_at_the_fermi_level_per_eV_per_atom_of_its_element": {"Zr 4d": 1.16, "Pt 5d": 0.27}}, "ground_state": {"method": "r²SCAN", "program": "our DFT code", "energy_above_hull_meV_per_atom": 82, "magnetic_order": "none"}, "notes_on_the_results": {"notes": ["Within 1.5 eV of the Fermi level the density of states, per eV and atom and averaged over about 0.1 eV, is highest (1.46) at −1.00 eV. Within 1.5 eV of the Fermi level it is lowest (0.82) at +0.30 eV.", "The remaining notes are on the crystal's structure and ground state.", "Started from a learned potential's guess instead, DFT relaxes the crystal into another form, with space group C2/m and 21.38 Å³ per atom, which is 9 meV per atom lower.", "Another structure of this formula, one from Alexandria in space group P4/mmm, lies 9 meV per atom below the crystal."]}, "run_times": {"this_property": ["Our DFT code, r²SCAN single point with density of states (6 atoms, 605 k-points, 3,969-point k-mesh for the density of states): 70 s on 16 vCPUs (Intel Xeon)."]}}